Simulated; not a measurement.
{"formula": "RbEuIrH6", "space_group": "F-43m", "property": "relaxed structure and formation energy", "method": {"name": "r²SCAN", "program": "dft", "known_error": "On compounds other than oxides and halides in our tests, it missed measured formation enthalpies by 0.06 eV per atom and volumes by 1.6% on average. Its competing phases and elements may have used any of our builds. Put on one zero, their energies agreed within 0.13 meV per atom in nine of ten, but about one magnetic run in fifty ended in another state."}, "notes": ["A learned potential took the relaxation's first steps, and DFT finished it. No distortion of lower symmetry was looked for, except any that an order of spins or orbitals brings, so the crystal may be unstable against one.", "The values with spin–orbit coupling rest on a further run, with no atom moved and the spins started along c. All the others leave it out.", "The hull is built from a list of measured and predicted phases of these elements, in the same method. Most of those were relaxed by a learned potential and then loosely by DFT, which in a few left the potential's cell as it was.", "In our tests the cohesive energies of 22 transition metals missed by 0.4 eV per atom on average, and a compound carries its elements' errors in proportion.", "The formation energy leaves out zero-point energy, which matters with so much hydrogen.", "The formation energy is relative to bcc Rb, distorted bcc Eu (antiferromagnetic in r²SCAN), fcc Ir and H₂ molecules.", "Our list of phases has no other structure of this formula, so none was compared.", "r²SCAN can make the volume of a compound of divalent Eu 5% too small.", "With spin–orbit coupling a gap in r²SCAN is usually too narrow, so it needn't be nearer the real one than the gap without.", "r²SCAN can choose the wrong magnetic order, or give one to a crystal that really has none."], "structure": {"cell": {"a": 7.87}, "sites": [["Rb", "4a", 0, 0, 0], ["Eu", "4b", 0.5, 0.5, 0.5], ["Ir", "4c", 0.25, 0.25, 0.25], ["H", "24g", 0.0368, 0.25, 0.25]], "relaxed_in": "r²SCAN", "before_relaxation": {"source": "a calculated one, made by putting other elements into a structure from the Materials Project or the Crystallography Open Database and relaxing it with the learned potential PET-OMat", "space_group": "F-43m", "cell": {"a": 7.909}, "sites": [["Rb", "4a", 0, 0, 0], ["Eu", "4b", 0.5, 0.5, 0.5], ["Ir", "4c", 0.25, 0.25, 0.25], ["H", "24g", 0.0359, 0.25, 0.25]]}}, "values": {"formation_energy_eV_per_atom": -0.567, "energy_above_hull_meV_per_atom": 10, "cohesive_energy_eV_per_atom": 3.24, "band_gap_eV": 0.64, "gap_is_direct": true, "least_direct_gap_eV": 0.64, "density_g_per_cm3": 5.94, "volume_Å3_per_atom": 13.54, "magnetic_order": "ferromagnetic", "kind_of_order_is_decided_in_this_method": true, "net_moment_μB_per_formula_unit": 7.0, "formation_energy_with_spin_orbit_eV_per_atom": -0.564, "band_gap_with_spin_orbit_eV": 0.36, "dimensions_of_bonding": 3, "is_polar": false, "nearest_neighbours_Å": {"Ir–H": 1.68, "Eu–H": 2.8, "Rb–H": 2.8}, "neighbours": {"Rb": "12 H at 2.80 Å [distorted RbH₁₂ cuboctahedron]", "Eu": "12 H at 2.80 Å and 4 Ir at 3.41 Å [distorted EuH₁₂ cuboctahedron]", "Ir": "6 H at 1.68 Å, 4 Eu at 3.41 Å and 4 Rb at 3.41 Å [IrH₆ octahedron]", "H": "1 Ir at 1.68 Å, 2 Rb at 2.80 Å and 2 Eu at 2.80 Å"}, "shortest_distances_of_other_pairs_Å": {"Rb–Eu": 3.93}, "lowest_mixture_of_other_formulas": [{"formula": "Eu3Ir2H12", "space_group": "P-3m1", "share_of_atoms": 0.63, "formation_energy_eV_per_atom": -0.655, "structure_is_by_analogy": true}, {"formula": "Rb3IrH6", "space_group": "Fm-3m", "share_of_atoms": 0.37, "formation_energy_eV_per_atom": -0.444, "structure_is_from": "OQMD"}], "energy_above_that_mixture_meV_per_atom": 10}, "notes_on_the_results": {"notes": ["Through its 12 H, Eu shares faces with 4 Ir, and corners with 12 Eu. Through its 6 H, Ir shares faces with 4 Eu. That count leaves out Rb.", "The band gap is direct, at X. Both edges of the gap belong to the majority spin. The valence bands are as high at W, to within 0.01 eV. r²SCAN puts europium's filled 4f states too high, so the real gap may be much wider than r²SCAN's."]}, "run_times": {"relaxation_and_ground_state": ["r²SCAN single point, 6 runs (spin-polarised): from 7 s (9 atoms, 4×4×4 k-mesh) to 20 s (18 atoms, 108 k-points, light settings) on 4 vCPUs (Intel Xeon), summing to 78 s.", "r²SCAN single point (18 atoms, 256 k-points, spin-polarised): 12 s on 16 vCPUs (AMD EPYC).", "r²SCAN relaxation (9 atoms, 6×6×6 k-mesh, spin-polarised, 5 steps): 17 s on 4 vCPUs (Intel Xeon).", "r²SCAN single point with band energies, 3 runs (9 atoms, spin-polarised): from 6 s (5×5×5 k-mesh, bands at 13 k-points) to 14 s (8×8×8 k-mesh, bands at 45 k-points) on 4 vCPUs (Intel Xeon), summing to 28 s.", "r²SCAN+SOC single point with band energies (9 atoms, 5×5×5 k-mesh, bands at 13 k-points): 12 s on 4 vCPUs (Intel Xeon).", "r²SCAN+SOC single point with band energies (9 atoms, 5×5×5 k-mesh, with a search for the band edges over many further k-points): 8 s on 16 vCPUs (AMD EPYC).", "Together these used 14 vCPU-minutes."]}}